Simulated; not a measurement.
{"subject": "a clean grain boundary", "material": "Rh (fcc)", "boundary": "Σ67 (972)[-111] symmetric tilt boundary", "method": "Plane-wave PAW DFT in our DFT code, at 0 K, without vibrations or spin–orbit coupling. The cell is a periodic bicrystal of 144 atoms, with two equivalent boundaries about 12 Å apart. r²SCAN relaxed its atoms (to 0.01 eV/Å, from a shaken start in place of the program's test for saddles) and its third vector, with the other two held at r²SCAN's bulk lattice. The boundary's energy is the bicrystal's excess over the perfect crystal, on the same k-points in the plane. The work of separation is the energy to part one boundary into two faces in the same repeat, so it has no plastic work and no larger reconstruction. The faces are as the cut leaves them, and may keep part of the boundary. r²SCAN relaxed the faces on a coarser mesh, and their energy is on the bicrystal's. The values in PBEsol and RPBE are single points on r²SCAN's structures, scaled evenly to each method's own bulk volume. The bicrystal's mesh has 42 k-points, a Gaussian smearing of 0.15 eV is extrapolated to none, and the smooth cutoff's middle is 450 eV in r²SCAN, 450 eV in PBEsol and 450 eV in RPBE. The search for lower electronic states was on for these energies.", "search": "Potentials only proposed the structures. 1,030 trials, many with annealing, varied the grains' slide and the boundary's number of atoms, in one coincidence cell alone. Most ran on the learned potential NEP89, and the learned potential PET-MAD ranked the best. The first two searches, which were independent, ended on the same energy. r²SCAN relaxed 3 candidates, and this is the lowest that ended soundly, or the simplest within 0.003 J/m² plus 0.7% of it. The cut is the weakest that the potential found among 132 flat and wavy ones, with the two weakest compared in r²SCAN.", "lab_check": "This sort missed its lab check, of clean boundaries in metals. The median of three of our higher-energy boundaries stood for a polycrystal. The energies were measured hot, and ours are at 0 K. Works of separation are unchecked.", "our_tests": "These are of samples from all our crystals. Of 62 boundaries searched again, about three times as long and from other seeds, 4 fell by 3 to 5% in energy and no other by over 1%. In 30, grains 1.7 times as thick changed the energy by 1.3% on average (at most 6.5%), and the excess volume by 0.03 Å (10% of its mean). Relaxing 13 again, with no symmetry and the program's own tolerances and test for saddles, left 12 within 0.5%, while one grain of the other transformed. On six, VASP's r²SCAN was within 3% of our DFT code's in the work of separation, and in the energy within 4%, or 0.003 J/m² for a twin of 0.02.", "geometry": {"relation": "The upper grain is the lower one turned by 180° about the boundary's normal.", "disorientation_deg": 24.4, "lower_grain's_directions": {"x": "[-111]", "y": "[5 -11 16]"}, "r²SCAN_lattice_constants_A": [3.801, 3.801, 3.801], "in_series": ["symmetric tilt about [-111], at 24.4° (the tilt angle, which is 0° on (110))"]}, "boundary_energy_J_m2": {"r²SCAN": 1.564, "PBEsol": 1.716, "RPBE": 1.401}, "work_of_separation_J_m2": {"r²SCAN": 3.82, "PBEsol": 4.16, "RPBE": 2.98}, "agreement": "The methods agree on the sign of the boundary's energy, and span 20% of r²SCAN's value. The methods agree on the sign of the work of separation, and span 31% of r²SCAN's value.", "r²SCAN_plain_faces": {"about": "r²SCAN relaxed the perfect crystal's slab, 14 Å thick or more and in its smallest repeat, at the flat cut on this plane that the potential found weakest. Where the grains' planes differ, it's the mean of their two slabs. The work to those faces is the work of that cleaving less the boundary's energy.", "work_of_cleaving_the_perfect_crystal_J_m2": 5.36, "work_of_separation_to_those_faces_J_m2": 3.8}, "r²SCAN_form": {"about": "A bond joins atoms within 3.24 Å. An atom is disturbed if its nearest shells, of twelve or more atoms, lie, as a root mean square, over a tenth of the shortest bond from their places in either grain. A hole's radius is the distance from its middle to the nearest nucleus. Counts are for one boundary.", "excess_volume_A3_per_A2": 0.32, "repeat_in_coincidence_cells": 1, "repeat's_area_A2": 83.6, "the_boundary's_plane_is": "a mirror", "disturbed_atoms_per_nm2": 33.5, "net_bonds_missing_per_nm2": 17.9, "bonds_cut_in_separation_per_nm2": 46.6, "shortest_distances_A": {"bicrystal": {"Rh–Rh": 2.35}, "bulk": {"Rh–Rh": 2.69}}, "roomiest_hole's_radius_A": {"bicrystal": 2.17, "bulk": 1.9}}, "r²SCAN_sites": {"about": "The 12 most disturbed of the boundary's unlike sites, and then the bulk's.", "columns": ["element", "height_over_the_boundary_A", "in_each_repeat", "bonds", "shortest_bond_A", "mean_bond_A", "voronoi_volume_A3", "bader_charge_e"], "rows": [["Rh", 0.0, 1, 9, 2.43, 2.61, 14.2, -0.02], ["Rh", 0.0, 1, 9, 2.58, 2.74, 16.5, 0.03], ["Rh", 0.0, 1, 10, 2.52, 2.61, 13.9, -0.03], ["Rh", 0.0, 1, 11, 2.56, 2.65, 13.6, -0.03], ["Rh", 0.0, 1, 12, 2.59, 2.87, 16.4, 0.0], ["Rh", 1.17, 2, 10, 2.35, 2.62, 13.9, 0.0], ["Rh", 0.0, 1, 12, 2.67, 2.78, 15.4, -0.03], ["Rh", 0.0, 1, 13, 2.56, 2.87, 16.0, 0.01], ["Rh", 0.0, 1, 12, 2.61, 2.72, 14.3, 0.0], ["Rh", 1.23, 2, 11, 2.45, 2.66, 13.9, -0.01], ["Rh", 1.29, 2, 11, 2.57, 2.67, 14.1, -0.01], ["Rh", 1.93, 2, 11, 2.61, 2.74, 15.6, 0.01], ["Rh", "bulk", null, 12, 2.69, 2.69, 13.7, 0.0]]}, "r²SCAN_other_forms": [{"repeat_in_coincidence_cells": 1, "boundary_energy_J_m2": 1.603, "excess_volume_A3_per_A2": 0.32}, {"repeat_in_coincidence_cells": 1, "boundary_energy_J_m2": 1.608, "excess_volume_A3_per_A2": 0.34}], "r²SCAN_structure": {"about": "The relaxed bicrystal, in Cartesian Å. One boundary lies at z = 12.14, and the other at about 0.", "cell": [[6.583, 0.0, 0.0], [2.194, 12.7, 0.0], [0.0, 0.0, 24.283]], "atoms": ["Rh 2.98 4.80 0.00", "Rh 3.29 11.96 0.00", "Rh 7.59 6.42 0.00", "Rh 5.50 0.82 0.00", "Rh 5.46 8.03 0.00", "Rh 3.32 2.26 0.00", "Rh 3.12 9.38 0.00", "Rh 7.20 3.74 0.00", "Rh 7.68 11.03 1.17", "Rh 5.45 5.44 1.23", "Rh 5.51 12.56 1.29", "Rh 3.29 7.02 1.35", "Rh 1.13 1.45 1.43", "Rh 7.64 8.49 1.62", "Rh 5.47 2.87 1.80", "Rh 5.41 9.97 1.93", "Rh 3.34 4.38 2.37", "Rh 3.31 11.51 2.48", "Rh 1.11 5.91 2.57", "Rh 5.50 0.37 2.73", "Rh 5.47 7.47 2.83", "Rh 3.28 1.86 2.99", "Rh 3.26 8.96 3.14", "Rh 1.10 3.37 3.30", "Rh 7.68 10.44 3.62", "Rh 5.51 4.86 3.75", "Rh 5.50 11.97 3.87", "Rh 3.28 6.40 4.02", "Rh 1.10 0.82 4.16", "Rh 7.66 7.90 4.32", "Rh 5.48 2.32 4.48", "Rh 5.47 9.42 4.63", "Rh 3.30 3.82 4.89", "Rh 3.29 10.94 5.04", "Rh 1.09 5.35 5.18", "Rh 7.68 12.47 5.34", "Rh 5.48 6.87 5.49", "Rh 3.29 1.28 5.65", "Rh 3.28 8.38 5.78", "Rh 1.10 2.80 5.95", "Rh 7.68 9.90 6.19", "Rh 5.49 4.32 6.37", "Rh 5.48 11.42 6.49", "Rh 3.30 5.83 6.66", "Rh 1.10 0.23 6.80", "Rh 7.68 7.35 6.96", "Rh 5.48 1.76 7.10", "Rh 5.48 8.88 7.25", "Rh 3.31 3.28 7.51", "Rh 3.29 10.38 7.66", "Rh 1.11 4.80 7.82", "Rh 7.67 11.88 7.98", "Rh 5.49 6.30 8.12", "Rh 3.28 0.73 8.27", "Rh 3.26 7.84 8.39", "Rh 1.09 2.26 8.52", "Rh 7.68 9.33 8.84", "Rh 5.51 3.74 9.00", "Rh 5.49 10.84 9.15", "Rh 3.31 5.23 9.31", "Rh 3.28 12.33 9.41", "Rh 7.67 6.79 9.57", "Rh 5.46 1.19 9.66", "Rh 5.44 8.32 9.77", "Rh 3.37 2.73 10.21", "Rh 3.31 9.83 10.34", "Rh 1.14 4.21 10.52", "Rh 7.65 11.25 10.71", "Rh 5.49 5.68 10.79", "Rh 3.27 0.14 10.86", "Rh 3.33 7.26 10.92", "Rh 1.10 1.67 10.97", "Rh 5.80 7.90 12.14", "Rh 5.48 0.74 12.14", "Rh 1.19 6.28 12.14", "Rh 3.27 11.88 12.14", "Rh 3.32 4.67 12.14", "Rh 5.45 10.44 12.14", "Rh 5.65 3.32 12.14", "Rh 1.57 8.96 12.14", "Rh 1.10 1.67 13.31", "Rh 3.33 7.26 13.37", "Rh 3.27 0.14 13.43", "Rh 5.49 5.68 13.49", "Rh 7.65 11.25 13.58", "Rh 1.14 4.21 13.76", "Rh 3.31 9.83 13.94", "Rh 3.37 2.73 14.07", "Rh 5.44 8.32 14.51", "Rh 5.46 1.19 14.62", "Rh 7.67 6.79 14.71", "Rh 3.28 12.33 14.87", "Rh 3.31 5.23 14.97", "Rh 5.49 10.84 15.13", "Rh 5.51 3.74 15.28", "Rh 7.68 9.33 15.44", "Rh 1.09 2.26 15.76", "Rh 3.26 7.84 15.90", "Rh 3.28 0.73 16.01", "Rh 5.49 6.30 16.17", "Rh 7.67 11.88 16.31", "Rh 1.11 4.80 16.46", "Rh 3.29 10.38 16.63", "Rh 3.31 3.28 16.77", "Rh 5.48 8.88 17.03", "Rh 5.48 1.76 17.18", "Rh 7.68 7.35 17.32", "Rh 1.10 0.23 17.49", "Rh 3.30 5.83 17.63", "Rh 5.48 11.42 17.79", "Rh 5.49 4.32 17.92", "Rh 7.68 9.90 18.09", "Rh 1.10 2.80 18.33", "Rh 3.28 8.38 18.51", "Rh 3.29 1.28 18.63", "Rh 5.48 6.87 18.80", "Rh 7.68 12.47 18.94", "Rh 1.09 5.35 19.10", "Rh 3.29 10.94 19.24", "Rh 3.30 3.82 19.39", "Rh 5.47 9.42 19.66", "Rh 5.48 2.32 19.80", "Rh 7.66 7.90 19.96", "Rh 1.10 0.82 20.12", "Rh 3.28 6.40 20.26", "Rh 5.50 11.97 20.41", "Rh 5.51 4.86 20.53", "Rh 7.68 10.44 20.66", "Rh 1.10 3.37 20.98", "Rh 3.26 8.96 21.15", "Rh 3.28 1.86 21.29", "Rh 5.47 7.47 21.45", "Rh 5.50 0.37 21.55", "Rh 1.11 5.91 21.71", "Rh 3.31 11.51 21.80", "Rh 3.34 4.38 21.92", "Rh 5.41 9.97 22.35", "Rh 5.47 2.87 22.48", "Rh 7.64 8.49 22.66", "Rh 1.13 1.45 22.85", "Rh 3.29 7.02 22.93", "Rh 5.51 12.56 23.00", "Rh 5.45 5.44 23.06", "Rh 7.68 11.03 23.11"]}, "notes_on_the_results": {"doubts": ["In r²SCAN the cleaved cell is spin-polarised."]}, "run_times": ["search for the boundary's low forms, on the learned potential NEP89 (in LAMMPS) and the learned potential PET-MAD, 2 runs: 545 to 693 s each on 16 vCPUs (AMD EPYC).", "r²SCAN relaxation of the bulk, in our DFT code (1 atoms): 15 s on 16 vCPUs (AMD EPYC).", "r²SCAN relaxation of one form of the boundary, with single points of it and of the perfect crystal, in our DFT code, 3 runs (144 to 146 atoms): 271 to 467 s each on 32 vCPUs (AMD EPYC).", "r²SCAN single points of the bicrystal and the perfect crystal, in our DFT code (74 atoms): 1,232 s on 32 vCPUs (Intel Xeon).", "search for the weakest cut, on the learned potential PET-MAD (144 atoms): 150 s on 16 vCPUs (AMD EPYC).", "r²SCAN relaxation and single point of the cleaved cell, in our DFT code, in which at least one calculation stopped for want of memory (144 atoms): 8,469 s on 32 vCPUs (Intel Xeon).", "r²SCAN relaxation and single point of the cleaved cell, in our DFT code, 2 runs (86 to 144 atoms): 157 to 395 s each on one H100.", "r²SCAN relaxation and single point of the cleaved cell, in our DFT code (144 atoms): 6,154 s on 32 vCPUs (AMD EPYC).", "PBEsol relaxation of the bulk, in our DFT code (1 atoms): 12 s on 16 vCPUs (AMD EPYC).", "PBEsol single points of the bicrystal and the perfect crystal, in our DFT code (74 atoms): 38 s on one H100.", "PBEsol single point of the cleaved cell, in our DFT code (144 atoms): 37 s on one H100.", "RPBE relaxation of the bulk, in our DFT code (1 atoms): 13 s on 16 vCPUs (AMD EPYC).", "RPBE single points of the bicrystal and the perfect crystal, in our DFT code (74 atoms): 41 s on one H100.", "RPBE single point of the cleaved cell, in our DFT code (144 atoms): 41 s on one H100.", "r²SCAN single points of the bicrystal and the perfect crystal, in our DFT code, 2 runs (144 to 146 atoms): 66 s each on one H100.", "search for the perfect crystal's weakest flat cut, on the learned potential PET-MAD (86 atoms): 41 s on 8 vCPUs (AMD EPYC)."]}